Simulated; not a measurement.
{"formula": "Bi2Te3", "space_group": "R-3m", "property": "the gap and the moments in a hybrid functional", "method": {"name": "a hybrid functional, starting from the crystal as relaxed in r²SCAN+rVV10", "program": "dft", "settings": {"hybrid": "PBE0"}, "run_in": "PBE0", "as_run": ["The DFT code calculated the crystal as relaxed in r²SCAN+rVV10, with no atom moved, in PBE0, which has 25% exact exchange at every range, with the rest of exchange and correlation from PBE."], "in_general": "Bands and any moments are made self-consistent in the hybrid from the ground state's magnetic order, with atoms held and without spin–orbit coupling. The less a crystal screens, the more exact exchange it needs. In our tests against 125 nonmagnetic solids' measured gaps, HSE06 was mostly nearer where PBE0 gave under 5 eV, which averaged 0.5 too wide. PBE0 was nearer above. Beyond 6.5 eV both fell short. The DFT code gives the levels and the moments, and our own scripts find the band edges among them.", "caveats": ["Spin–orbit coupling, which is left out, may narrow or close this gap. In our tests on 266 insulators with bismuth, pooled over methods from PBE and r²SCAN to hybrids and G₀W₀, it took 0.45 eV off the gap in the median, and up to 1.7."]}, "notes": ["The DFT code calculated the crystal as relaxed in r²SCAN+rVV10, with no atom moved, in PBE0, which has 25% exact exchange at every range, with the rest of exchange and correlation from PBE."], "values": {"band_gap_by_PBE0_in_eV": 1.38}, "structure": {"cell": {"a": 4.393, "c": 31.47}, "sites": [["Bi", "6c", 0, 0, 0.3982], ["Te", "3a", 0, 0, 0], ["Te", "6c", 0, 0, 0.2141]], "relaxed_in": "r²SCAN+rVV10", "starting_structure": "a measured one from the Crystallography Open Database"}, "notes_on_the_results": {"notes": ["Band gap (PBE0): 1.38 eV, direct, at Γ. Spin–orbit coupling, which is left out, may narrow or close this gap. In our tests on 266 insulators with bismuth, pooled over methods from PBE and r²SCAN to hybrids and G₀W₀, it took 0.45 eV off the gap in the median, and up to 1.7. r²SCAN+rVV10's own gap is 0.70 eV, and direct."]}, "run_times": {"this_calculation": ["PBE0 single point (5 atoms, 100 k-points): 22 s on 16 vCPUs (Intel Xeon).", "PBE0 single point with band energies (5 atoms, 100 k-points, bands at 6 k-points): 2.0 min on 16 vCPUs (AMD EPYC).", "Together these used 38 vCPU-minutes."]}}